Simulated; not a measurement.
{"formula": "SrLa3Ni", "space_group": "Pm-3m", "property": "optical response and colour of a metal", "method": {"name": "r²SCAN", "program": "dft", "known_error": "In our tests on 21 metals, its reflectance near 633 nm missed the measured one by 4 percentage points in the median, but by 19 to 28 in copper, TiN and AuAl₂, and in an earlier test by 38 in VN."}, "notes": ["The spectrum is that of independent particles, without local fields or spin–orbit coupling. The free electrons' damping isn't calculated, but taken as 0.1 eV. The transitions between bands are smeared by 0.1 eV, and their lifetimes, which would smooth peaks and dips, are left out.", "A reflectance is a flat surface's at normal incidence, and the colour is that of its mirror reflection in daylight. They and ε are means over polarisations. The film is free-standing and has that mean ε, and the sunlight is AM1.5G. The sphere is far smaller than the wavelength, and a value for a range is a mean over photon energy. The dip is the lowest clear local minimum from 390 to 750 nm, and its place is only rough.", "These are the figures of the magnetic order that is given, and can change much with that order. The plasma energy and colour can be far off if the moments are false. r²SCAN misplaces the f levels of La, so the transitions from or to them are unreliable.", "The lowest plasmon is taken as the first energy at which ε₁ rises through zero with an ε₂ under 2, or under 5 if that zero is sharp. The strongest peak of energy loss can lie far higher. Over 8 eV ε₁ often grazes zero, so the plasmon can be many eV wide, and another zero could have counted. Its energy hasn't been tested against measurement.", "The remaining notes are on the crystal's structure and ground state.", "r²SCAN can give a metal moments that are too large, or that the real one lacks, and can choose the wrong order."], "values": {"unscreened_plasma_energy_of_free_electrons_eV": 3.24, "lowest_plasmon_eV": 9.48, "interband_onset_eV": null, "reflectance_percent": {"450 nm": 56, "550 nm": 52, "633 nm": 57, "650 nm": 57}, "permittivity_at_633_nm": {"ε1": -5.5, "ε2": 14}, "dip_in_reflectance": {"wavelength_nm": 480, "reflectance_percent": 50}, "interband_ε2": {"0.5 eV": 47, "0.75 eV": 38, "1 eV": 37, "1.25 eV": 26, "1.5 eV": 19, "2 eV": 13, "3 eV": 8.6, "5 eV": 3.0}, "plasmonic_quality_−ε1/ε2_at_633_nm": 0.38, "colour_CIELAB": {"L*": 78, "a*": 3, "b*": -2, "C*": 3}, "sunlight_absorbed_by_an_opaque_piece_percent": 40, "daylight_through_a_10_nm_film_percent": 32, "absorption_of_a_small_sphere_in_water_um2_per_um3": {"400 to 700 nm": 22, "700 to 1350 nm": 6.4}, "mean_interband_ε2_from_800_to_2500_nm": 33}, "structure": {"cell": {"a": 5.719}, "sites": [["Sr", "1a", 0, 0, 0], ["La", "3c", 0, 0.5, 0.5], ["Ni", "1b", 0.5, 0.5, 0.5]], "relaxed_in": "r²SCAN", "starting_structure": "a calculated one from the Alexandria database"}, "ground_state": {"method": "r²SCAN", "program": "dft", "energy_above_hull_meV_per_atom": 139, "magnetic_order": "ferromagnetic", "kind_of_order_is_decided_in_this_method": false}, "notes_on_the_results": {"notes": ["With the transitions between bands, the lowest plasmon lies at 9.48 eV, where the mean ε₁ rises through zero and ε₂, with the free electrons' part, is 0.52.", "Up to 8 eV, the mean ε₂ of the transitions between bands has a local peak of 2.7 at 6.0 eV. It is already over 1 at 0.3 eV, the lowest energy that is looked at, so no onset is given. A clear window, in which it stays under 1 just above the plasmon, is looked for only where the plasmon lies under 5 eV.", "The absorption of a small sphere of it in water has no strong, clear peak between 0.5 and 5 eV, but rises to 147 μm² per μm³ by 5 eV. The sphere's plasmon needs ε₁ near −3.5 and a small ε₂."]}, "run_times": {"this_property": ["r²SCAN single point with independent-particle optics (5 atoms, 500 k-points, 128 bands, k·p interpolation between the k-points, spin-polarised): 3.1 min on 4 vCPUs (Intel Xeon)."]}}